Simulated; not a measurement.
{"formula": "Ca8RhAg2", "space_group": "C2/m", "property": "orbital make-up of the electronic states", "method": {"name": "r²SCAN, with Löwdin's projections of the states", "program": "our DFT code", "known_error": "In our tests on 61 crystals, our DFT code and VASP agreed within 0.05 eV on a centre and 1 point on a share nine times in ten, but another choice of orbitals often changes a share by 10 to 60% of itself, and typically moves a centre by 0.1 eV, or by 0.3 for an early metal's d and 0.7 for a metal's p."}, "notes": ["Our DFT code projects the states on free atoms' orbitals, made orthogonal by Löwdin's method, and our own script averages over energy, so counts and shares are approximate.", "A shell's centre is the mean energy of the middle 80% of its filled states, over all its element's atoms, and its marks are the means around their 10% and 90% points. Its count includes its share of the bonds, so a formally empty shell has one too.", "Energies are from the Fermi level, and states are counted down to −12 eV. A shell may have gaps between its marks, so its centre is a mean and needn't be a level. Weight in a distant band can pull a mark far out, and the centre too.", "Densities of states are of both spins, and are converged to about 5%, except beside narrow peaks and in dips. Those at the Fermi level are averaged over about 0.1 eV, so beside a steep edge they take in its tail.", "The rest of the states lies in shells that aren't named, such as most elements' outer s, or in no orbital, as between the atoms. Most metals' empty p shells aren't projected on, so their neighbours' counts and shares take in part of that weight.", "The empty d shell of Ca is projected on for the shares, and not for the counts.", "The d shell of Ca is wide enough to take in part of the neighbours' states, so its weight at the Fermi level can be too high."], "structure": {"cell": {"a": 18.645, "b": 5.275, "c": 7.174, "beta": 107.44}, "sites": [["Ca", "4i", 0.0887, 0, 0.4159], ["Ca", "4i", 0.1557, 0, 0.9604], ["Ca", "4i", 0.2926, 0, 0.6906], ["Ca", "4i", 0.471, 0, 0.1953], ["Rh", "2a", 0, 0, 0], ["Ag", "4i", 0.3156, 0, 0.2869]], "relaxed_in": "r²SCAN", "starting_structure": "a calculated one from the Alexandria database"}, "values": {"filled_shells": {"Rh 4d": {"electrons_per_atom": 9.1, "centre_eV": -1.84, "lower_mark_eV": -2.1, "upper_mark_eV": -1.5}, "Ag 4d": {"electrons_per_atom": 9.9, "centre_eV": -4.94, "lower_mark_eV": -5.0, "upper_mark_eV": -4.9}}, "states_at_the_fermi_level_per_eV_per_atom": 0.86, "mean_states_per_eV_per_atom_in_ranges_from_the_fermi_level": {"−1.5 to 0 eV": 0.54, "−0.3 to 0 eV": 0.67, "0 to 0.3 eV": 1.0, "0 to 1.5 eV": 0.83}, "shares_at_the_fermi_level_percent": {"Ca 3d": 60, "Rh 4d": 2, "Ag 4d": 1, "the rest": 37}, "states_at_the_fermi_level_per_eV_per_atom_of_its_element": {"Ca 3d": 0.71, "Rh 4d": 0.22, "Ag 4d": 0.037}}, "ground_state": {"method": "r²SCAN", "program": "our DFT code", "energy_above_hull_meV_per_atom": 61, "magnetic_order": "none"}, "notes_on_the_results": {"notes": ["Within 1.5 eV of the Fermi level the density of states, per eV and atom and averaged over about 0.1 eV, is highest (1.13) at +0.30 eV. Within 1.5 eV of the Fermi level it is lowest (0.38) at −1.10 eV."]}, "run_times": {"this_property": ["Our DFT code, r²SCAN single point with density of states, 2 runs (11 atoms, 245 k-points, 1,690-point k-mesh for the density of states): 57 to 58 s each on 16 vCPUs (AMD EPYC).", "Of these, the runs added for the analysis of the shells (methods run: r²SCAN) used 15 vCPU-minutes.", "Of these, the runs added for the analysis of the Fermi level (methods run: r²SCAN) used 15 vCPU-minutes.", "A calculation may also rest on runs that weren't added for it."]}}